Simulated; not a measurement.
{"formula": "MnTi4N5", "space_group": "I4/mmm", "property": "altermagnetism and spin splitting", "method": {"name": "r²SCAN", "program": "dft", "known_error": "Its classing of a given order agreed with a second analysis for all 137 antiferromagnets in our tests, so it is as sure as the calculated order and structure."}, "notes": ["In the calculated order, spins are opposed in all of the Mn–Mn pairs at 2.98 Å and in none at 4.22 Å. The real crystal's pattern can be another.", "The remaining notes are on the crystal's structure and ground state.", "r²SCAN can give a metal moments that are too large, or that the real one lacks, and can choose the wrong order."], "structure": {"cell": {"a": 2.982, "c": 21.309}, "sites": [["Mn", "2a", 0, 0, 0], ["Ti", "4e", 0, 0, 0.2009], ["Ti", "4e", 0, 0, 0.4011], ["N", "2b", 0, 0, 0.5], ["N", "4e", 0, 0, 0.1015], ["N", "4e", 0, 0, 0.3004]], "relaxed_in": "r²SCAN", "starting_structure": "a calculated one, made by putting other elements into a structure from the Materials Project or the Crystallography Open Database and relaxing it with the learned potential PET-OMat"}, "values": {"is_altermagnet": false, "largest_spin_moment_within_a_sphere_μB": 3.42}, "ground_state": {"method": "r²SCAN", "program": "dft", "energy_above_hull_meV_per_atom": 14, "magnetic_order": "antiferromagnetic"}, "notes_on_the_results": {"notes": ["It isn't an altermagnet, since a translation takes one spin's atoms to the other's, which makes the two spins' bands the same at every k-point. None of the orders that were searched is one."]}}